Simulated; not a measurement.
{"material": "amorphous AlN", "defect": "Zr in place of Al", "method": "These results are calculated by density functional theory, in the hybrid HSE06 unless a key names another functional. The film is modelled by 6 periodic cells, with no surface, which were chosen from 12 for a low energy and a wide gap. First the learned potential PET-MAD-S 1.6 quenched them from the melt at about 100 K/ps, with springs to keep hot anions from pairing. r²SCAN then aged each by keeping whichever of over 100 local disturbances lowered it, and r²SCAN+rVV10 relaxed it to zero stress. Plain r²SCAN then relaxed its atoms once more. Each site is a random Al atom of a cell. The film only relaxes about the defect, and isn't melted or annealed with it, so an impurity that was there during growth may be bonded otherwise. Our plane-wave PAW DFT code relaxed each charge at fixed volume and spin, first in r²SCAN (500 eV) from distorted starts and from the neighbouring charges' structures, and then in HSE06 (450 eV) from the best of those, at the k-point (¼, ¼, ¼), with Γ too for the band edges. Spin–orbit coupling and zero-point motion are left out. Charged cells have Kumagai and Oba's correction, and vertical levels that of Gake et al., both in our own code, with the film's dielectric constants from perturbation theory in r²SCAN, at Γ in one to three of its cells.", "known_error": "In our tests, mostly on vacancies, H and main-group guests in oxides and nitrides, a site's thermodynamic level in HSE06 moved by 0.05 eV in VASP at the same structures (root mean square), by 0.2 in a cell four times as large, and by 0.2 with 60% more starts, which moved a mean of six sites by 0.1. Most hardly moved, and a few by 1 eV or more. Those starts moved HSE06's vertical levels by 0.4 eV, and formation energies in both HSE06 and r²SCAN by 0.2, apart from two sites in Si₃N₄. Where we compared them, HSE06's gaps of such cells lay from about 1.5 eV under measured ones (SiO₂ and AlN) to about 1 over (Nb₂O₅), so whether a level near an edge is in a real film's gap isn't settled.", "check_against_measurements": "We found no measured level of an identified defect in an amorphous nitride. In HSE06, eleven vertical levels in amorphous oxides were 0.9 eV from measured absorption, photoemission and detrapping energies (root mean square), which misses our bar of 0.6, though an absorption also has the attraction that these leave out. The error in a change was 1.2 eV, against 2.1 for predicting none. HSE06's thermodynamic levels in two silicate glasses failed against redox potentials in melts: under 80% of pairs were in order, and changes were worse than predicting none. A melt compensates each charge and these cells don't, and the errors follow the defect's charge, by about 1 eV for each unit.", "warnings": [], "definitions": "A level is the Fermi level at which two relaxed charges are equal in energy, whatever barrier lies between them. A vertical level keeps the atoms of its first charge, and has no attraction between electron and hole. Each method's edges are its own highest filled and lowest empty levels of the same cell with nothing added. They can be tail states, and they and the film's own traps can lie on the miscoordinated atoms that a fast quench leaves. U is the level at which a charge gains an electron less that at which it loses one. It is given only at sites where every carrier is on or beside the defect, and the spin on the Zr changes in both steps with no bond between anions made or broken, so its mean needn't be the difference of the mean levels. A carrier counts as spread if under about half of it lies in a sphere of 15 atoms' volume. So small a cell can't hold a shallow, hydrogen-like state. A state with no unpaired electron is spin-restricted. Each method has its own state of each charge, which is the lowest that it found, except that one with a spread carrier has to be 0.7 eV lower to count, and one with a carrier trapped elsewhere 0.5 eV. Charges that weren't tried can be lower, as the film itself can trap further carriers. A bond is any contact within 0.45 Å of the covalent radii's sum that no third atom bridges at over 80°. Formation energies have the Fermi level at the method's own valence edge, and exchange atoms with ω-Zr and fcc Al. They leave out what the glass itself gained, where undoing the defect shows a gain. If the Zr held all the change, its formal valence would be the charge plus 3.", "charges_tried": ["+1", "0", "−1"], "sites": 6, "levels": [{"charges": "+1/0", "above_valence_edge_in_hse06_ev": {"mean": 2.96, "standard_deviation": 0.22, "sites": 6}, "below_conduction_edge_in_hse06_ev": {"mean": 0.56, "standard_deviation": 0.17, "sites": 6}, "above_valence_edge_by_site_in_hse06_ev": [3.07, 3.14, 2.69, 3.06, 2.66, 3.11], "above_valence_edge_where_all_carriers_are_on_or_beside_the_defect_in_hse06_ev": {"mean": 2.98, "standard_deviation": 0.2, "sites": 4}, "above_valence_edge_in_r2scan_ev": {"mean": 2.3, "standard_deviation": 0.2, "sites": 6}, "notes_on_hse06": ["At 2 of the 6 sites a carrier lies mainly on the film's atoms beyond the defect's first neighbours at charge 0, in a trap that the film has anyway or that the defect made."]}, {"charges": "0/−1", "above_valence_edge_in_hse06_ev": {"mean": 3.1, "standard_deviation": 0.46, "sites": 6}, "below_conduction_edge_in_hse06_ev": {"mean": 0.42, "standard_deviation": 0.43, "sites": 6}, "above_valence_edge_by_site_in_hse06_ev": [3.12, 3.46, 2.77, 3.65, 3.2, 2.4], "above_valence_edge_where_all_carriers_are_on_or_beside_the_defect_in_hse06_ev": {"mean": 2.94, "standard_deviation": 0.64, "sites": 3}, "above_valence_edge_in_r2scan_ev": {"mean": 2.56, "standard_deviation": 0.46, "sites": 6}, "notes_on_hse06": ["At 2 of the 6 sites a carrier lies mainly on the film's atoms beyond the defect's first neighbours at charge 0 and −1, in a trap that the film has anyway or that the defect made.", "At 1 of the 6 sites a carrier lies mainly on the film's atoms beyond the defect's first neighbours at charge −1, in a trap that the film has anyway or that the defect made.", "At 1 of the 6 sites it lies above the conduction edge, so charge −1 is at best metastable."]}, {"charges": "+1/−1", "above_valence_edge_in_hse06_ev": {"mean": 3.03, "standard_deviation": 0.27, "sites": 6}, "below_conduction_edge_in_hse06_ev": {"mean": 0.49, "standard_deviation": 0.23, "sites": 6}, "above_valence_edge_by_site_in_hse06_ev": [3.1, 3.3, 2.73, 3.36, 2.93, 2.75], "above_valence_edge_where_all_carriers_are_on_or_beside_the_defect_in_hse06_ev": {"mean": 2.95, "standard_deviation": 0.35, "sites": 3}, "above_valence_edge_in_r2scan_ev": {"mean": 2.43, "standard_deviation": 0.28, "sites": 6}, "notes_on_hse06": ["At 3 of the 6 sites a carrier lies mainly on the film's atoms beyond the defect's first neighbours at charge −1, in a trap that the film has anyway or that the defect made."]}], "vertical_levels": [{"from_charge": "+1", "to_charge": "0", "above_valence_edge_in_hse06_ev": {"mean": 3.74, "standard_deviation": 0.22, "sites": 3}, "below_conduction_edge_in_hse06_ev": {"mean": -0.16, "standard_deviation": 0.15, "sites": 3}, "above_valence_edge_by_site_in_hse06_ev": [3.78, null, 3.51, 3.94, null, null], "notes_on_hse06": ["At 3 of the 6 sites it lies within the conduction band.", "At 3 of the 6 sites there is no value, as a carrier lay away from the defect, the orbital nearest the gap wasn't the defect's, the changed state wasn't found on it, or a calculation failed. The mean leaves such sites out."]}, {"from_charge": "0", "to_charge": "+1", "above_valence_edge_in_hse06_ev": {"mean": 1.93, "standard_deviation": 0.29, "sites": 4}, "below_conduction_edge_in_hse06_ev": {"mean": 1.63, "standard_deviation": 0.16, "sites": 4}, "above_valence_edge_by_site_in_hse06_ev": [2.32, null, 1.64, 1.94, null, 1.81], "notes_on_hse06": ["At 2 of the 6 sites there is no value, as a carrier lay away from the defect, the orbital nearest the gap wasn't the defect's, the changed state wasn't found on it, or a calculation failed. The mean leaves such sites out."]}, {"from_charge": "0", "to_charge": "−1", "above_valence_edge_in_hse06_ev": {"mean": 3.8, "sites": 1}, "below_conduction_edge_in_hse06_ev": {"mean": -0.38, "sites": 1}, "above_valence_edge_by_site_in_hse06_ev": [null, null, 3.8, null, null, null], "notes_on_hse06": ["At 5 of the 6 sites there is no value, as a carrier lay away from the defect, the orbital nearest the gap wasn't the defect's, the changed state wasn't found on it, or a calculation failed. The mean leaves such sites out.", "At 1 of the 6 sites it lies within the conduction band."]}, {"from_charge": "−1", "to_charge": "0", "above_valence_edge_in_hse06_ev": {"mean": 1.74, "standard_deviation": 0.93, "sites": 3}, "below_conduction_edge_in_hse06_ev": {"mean": 1.76, "standard_deviation": 0.84, "sites": 3}, "above_valence_edge_by_site_in_hse06_ev": [null, null, 1.04, 2.8, null, 1.37], "notes_on_hse06": ["At 3 of the 6 sites there is no value, as a carrier lay away from the defect, the orbital nearest the gap wasn't the defect's, the changed state wasn't found on it, or a calculation failed. The mean leaves such sites out."]}], "u_by_charge_in_hse06_ev": {"0": {"mean": -0.02, "standard_deviation": 0.65, "sites": 3}}, "states_in_hse06": [{"charge": "+1", "sites_where_it_is_the_lowest_of_the_charges_tried_somewhere_in_the_gap": 6, "sites_by_unpaired_electrons": {"0": 6}, "bonds_of_the_added_Zr": {"N": {"mean_number": 4.7, "mean_length_angstrom": 2.12}}, "formation_energy_in_r2scan_ev": {"mean": -1.02, "standard_deviation": 1.01, "sites": 6}}, {"charge": "0", "sites_by_where_its_carriers_lie": {"on or beside the defect": 4, "some trapped elsewhere in the film": 2}, "sites_where_it_is_the_lowest_of_the_charges_tried_somewhere_in_the_gap": 5, "sites_by_unpaired_electrons": {"1": 6}, "sites_by_element_with_most_spin": {"Zr": 4, "Al": 2}, "the_guests_spin_and_bonds_are_of": "the 4 of these sites with no carrier elsewhere", "spin_on_the_added_Zr_where_the_state_has_unpaired_electrons": {"mean": 0.42, "standard_deviation": 0.13, "sites": 4}, "bonds_of_the_added_Zr": {"N": {"mean_number": 5.0, "mean_length_angstrom": 2.23}}, "formation_energy_in_r2scan_ev": {"mean": 1.28, "standard_deviation": 0.9, "sites": 6}}, {"charge": "−1", "sites_by_where_its_carriers_lie": {"some trapped elsewhere in the film": 3, "on or beside the defect": 3}, "sites_where_it_is_the_lowest_of_the_charges_tried_somewhere_in_the_gap": 5, "sites_by_unpaired_electrons": {"0": 6}, "the_guests_spin_and_bonds_are_of": "the 3 of these sites with no carrier elsewhere", "bonds_of_the_added_Zr": {"N": {"mean_number": 4.7, "mean_length_angstrom": 2.22}, "Al": {"mean_number": 0.7, "mean_length_angstrom": 2.78}}, "formation_energy_in_r2scan_ev": {"mean": 3.84, "standard_deviation": 0.48, "sites": 6}}], "film": {"cells": 6, "atoms_in_a_cell": {"Al": 54, "N": 54}, "atoms_of_all_its_cells_by_number_of_bonds_in_r2scan": {"Al": {"3": 6, "4": 301, "5": 17}, "N": {"3": 14, "4": 291, "5": 19}}, "density_in_r2scan_rvv10_g_per_cm3": 3.12, "static_dielectric_constant_in_r2scan": 9.81, "electronic_dielectric_constant_in_r2scan": 4.37, "gap_in_hse06_ev": 3.52, "gap_in_r2scan_ev": 2.77, "cells_found_to_trap_one_hole_stably_with_nothing_added_in_hse06": "6 of 6", "level_of_that_hole_above_valence_edge_in_hse06_ev": {"mean": 0.6, "standard_deviation": 0.09, "sites": 6}, "cells_found_to_trap_one_electron_stably_with_nothing_added_in_hse06": "5 of 6", "level_of_that_electron_above_valence_edge_in_hse06_ev": {"mean": 3.32, "standard_deviation": 0.23, "sites": 6}}, "run_times": ["a batch of r²SCAN relaxations in our DFT code, 81 runs (108 atoms): 9 to 425 s each on 16 vCPUs (AMD EPYC, Intel Xeon).", "a batch of r²SCAN single points in our DFT code, 6 runs (108 atoms): 7 to 10 s each on 16 vCPUs (AMD EPYC).", "a batch of HSE06 relaxations in our DFT code, 35 runs (108 atoms): 36 to 750 s each on 16 vCPUs (AMD EPYC).", "a batch of HSE06 single points in our DFT code, 10 runs (108 atoms): 16 to 351 s each on 16 vCPUs (AMD EPYC)."]}